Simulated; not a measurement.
{"formula": "Nd(OH)3", "space_group": "P6_3/m", "property": "large polarons", "method": {"name": "r²SCAN, by Fröhlich's model and Feynman's solution of it, from the band masses, the Born charges and the vibrations at Γ", "program": "our DFT code", "known_error": "In our tests on six simple semiconductors and halides, the electrons' coupling lay within 20% of the value that follows from measurements in five (listed by Devreese, arXiv:cond-mat/0004497) and was half of it in CuCl (whose measured phonon we took from memory), and holes, edges of d or f bands and compounds of Pb, Bi or Po weren't tested; none of those tests used our PAW files with 4f in the core."}, "notes": ["With 4f held in the core, the band edges are those of the other electrons, and the real crystal may have a 4f level between them.", "Masses are in electron masses, at the polar phonons' energy from each band edge, and α is the Fröhlich coupling. The model leaves out short-range forces, which can trap a carrier whatever its α.", "The remaining notes are on the crystal's structure and ground state.", "Nd is calculated as trivalent, with its 4f electrons held in the core, so their moment and levels are left out. Its PAW file is pslibrary's, regenerated with an added f projector that was set by agreement with VASP.", "The gap in r²SCAN is usually too narrow, but the 4f levels that are left out, above all Pr's and Tb's, can really lie inside a wide gap, and make the real one narrower still."], "caution": "Some of these results are doubtful; see the notes after them.", "structure": {"cell": {"a": 6.446, "c": 3.727}, "sites": [["Nd", "2c", "1/3", "2/3", 0.25], ["O", "6h", 0.3926, 0.082, 0.25], ["H", "6h", 0.2752, 0.1326, 0.25]], "relaxed_in": "r²SCAN", "starting_structure": "a calculated one from the Materials Project"}, "values": {"electron_frohlich_coupling": 2.96, "electron_polaron_binding_meV": 179, "electron_polaron_mass_m_e": 1.1, "hole_frohlich_coupling": 4.44, "hole_polaron_binding_meV": 273, "hole_polaron_mass_m_e": null, "mean_longitudinal_polar_phonon_meV": 58}, "ground_state": {"method": "r²SCAN", "program": "our DFT code", "energy_above_hull_meV_per_atom": 0, "magnetic_order_without_4f_moments": "none"}, "notes_on_the_results": {"notes": ["ε∞ is 3.16 and ε₀ is too large to be sure of, and 1/ε∞ − 1/ε₀, as a mean over directions, is 0.249. The longitudinal polar modes that screen most lie between 50 and 89 meV.", "Electrons, at Γ: the conductivity mass is 0.59, and α uses ⟨√m⟩² = 0.59. Summed over the polar modes, α is 2.96, and with a mean phonon of 58 meV the length √(ħ/2mω) is 10.5 Å. The polaron is bound by 179 meV, and its mass is 1.1.", "Holes, at Γ: the conductivity mass is 1.2, and α uses ⟨√m⟩² = 1.4. Summed over the polar modes, α is 4.44, and with a mean phonon of 58 meV the length √(ħ/2mω) is 6.9 Å. The polaron is bound by 273 meV, and its mass is 6.4. With the band's anisotropy, the coupling is taken to add to the polaron's mass as α = 5.59 would in a round band. By direction and band, the masses run from about 0.57 to 2.3 or more, so one mass stands for them only roughly. The polaron's mass counts as no value, since at so strong a coupling it rises steeply with any error in α, and the carrier may trap itself.", "The remaining notes are on the crystal's structure and ground state.", "Learned potentials relaxed some other structures of this formula and put them higher, and DFT didn't calculate them, so one may still be lower."]}, "run_times": {"this_property": ["Our DFT code, r²SCAN DFPT Γ-point phonons, permittivity and Born charges with their ground state (14 atoms, 96 k-points, 96-point k-mesh for the field's response in a reduced basis, 360-point k-mesh for the sum of the electric susceptibility): 98 s on 16 vCPUs (AMD EPYC).", "Our DFT code, r²SCAN single point with band energies (14 atoms, 96 k-points, bands at 49 k-points): 9 s on 4 vCPUs (AMD EPYC).", "Together these used 27 vCPU-minutes."]}}